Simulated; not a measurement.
{"formula": "ZrO2", "space_group": "P2_1/c", "property": "a dopant's or impurity's charge states, levels and formation energy", "of": {"defect": "interstitial B"}, "series": ["Guests between the atoms in ZrO2 (P2_1/c)", "B between the atoms in different crystals"], "results": {"r²SCAN": {"method": {"name": "r²SCAN supercell at one k-point, searched from several starting structures in PBEsol, corrected for its size, and set against HSE06's band edges, with the energies of the states that are stable or nearly so from a larger supercell of 144 atoms", "program": "VASP 6.6.1 for the supercells and the alignment of the band edges, and our DFT code for the host's permittivities, gap in HSE06 and competing phases, with our own scripts for the search, the relaxations and the size correction", "known_error": "As it's run here, against 10 measured levels of interstitials (all in Si or Ge), this method was 0.08 eV off on average, or 7% of the gap (18% at worst), where guessing mid-gap is 27% off. Any that it didn't find in the gap (2) count as at its edge. That passed our mark. The tests of the method as it's run here weren't blind: the calculation, and our rules for which values count, were refined after results on those cases had been seen, though nothing was fitted to them. Formation energies were checked only for 8 interstitial 3d metals in Si, and were 0.43 eV (16%) from measured ones on average, and mostly too low.", "formation_energies": "They are VASP's, all lowered by 0.12 eV, which is our DFT code's difference from it on single points at a charge of +3, each with its own elements. That is because VASP's PAW files here are lighter."}, "values": {"host_band_gap_in_HSE06_eV": 5.21, "stable_charges": [3, 1, -1, -3], "further_charges_may_be_stable": true, "transition_levels": [{"charges": "+3/+1", "above_valence_band_eV": 3.81, "below_conduction_band_eV": 1.4}, {"charges": "+1/-1", "above_valence_band_eV": 4.64, "below_conduction_band_eV": 0.57}, {"charges": "-1/-3", "above_valence_band_eV": 4.67, "below_conduction_band_eV": 0.54}], "formation_energy_with_fermi_level_at_valence_band_top_eV": {"+3": -8.27, "+1": -0.65, "0": 4.05, "-1": 8.62, "-2": 13.4, "-3": 17.96}, "formation_energy_with_fermi_level_in_mid_gap_eV": -0.46, "growth_for_these_energies": {"favours_the_defect": "most", "chemical_potentials_from_elements_at_0_K_eV": {"B": -0.18}, "in_equilibrium_with": ["solid B₆O from the Materials Project", "solid ZrB₂ from the Materials Project"]}}, "bader_charges": {"method": "Bader's partition of r²SCAN's density in our DFT code, on VASP's structures and spins, in units of e. They are usually much smaller than formal charges.", "by_the_cell's_charge": {"+3": {"guest": 2.39, "nearest_neighbours": [{"element": "O", "count": 4, "mean_charge": -1.49, "in_the_perfect_crystal": -1.33}]}, "+1": {"guest": 1.17, "nearest_neighbours": [{"element": "O", "count": 2, "mean_charge": -1.53, "in_the_perfect_crystal": -1.32}]}, "−1": {"guest": 0.15, "nearest_neighbours": [{"element": "O", "count": 1, "mean_charge": -1.55, "in_the_perfect_crystal": -1.32}]}, "−3": {"guest": -0.68, "nearest_neighbours": [{"element": "O", "count": 1, "mean_charge": -1.47, "in_the_perfect_crystal": -1.32}]}}}, "second_code": {"method": "Our DFT code repeated the stable states in r²SCAN as single points on VASP's structures and spins, with its own PAW files and its own energies of the elements. It then searched each for a lower electronic state, with the spin free and the atoms held. The structures, the band edges, any change in a larger supercell and any hydrogen-like estimate are taken from the first calculation, so those aren't checked.", "levels_above_valence_band": {"(+3/+1)": {"VASP_eV": 3.81, "dft_eV": 3.84, "difference_as_percent_of_the_gap": 0.7}, "(+1/−1)": {"VASP_eV": 4.64, "dft_eV": 4.65, "difference_as_percent_of_the_gap": 0.2}, "(−1/−3)": {"VASP_eV": 4.67, "dft_eV": 4.66, "difference_as_percent_of_the_gap": -0.2}}, "formation_energy_from_the_elements_in_mid_gap": {"VASP_eV": -0.52, "dft_eV": -0.64, "difference_as_percent": -22.2}, "search_by_charge": {"+3": "It found no state more than 0.05 eV lower.", "+1": "It found no state more than 0.05 eV lower.", "−1": "It found no state more than 0.05 eV lower.", "−3": "It found no state more than 0.05 eV lower."}}}, "HSE06": {"method": {"name": "HSE06 supercell at one k-point, with the atoms relaxed from where r²SCAN left them after a search in PBEsol, and corrected for its size, with r²SCAN's changes of energy in a larger supercell of 144 atoms", "program": "Our DFT code, after the semilocal runs in VASP 6.6.1, with our own scripts for the search, the relaxations and the size correction", "known_error": "As it's run here, against 9 measured levels of interstitials (all in Si or Ge), this method was 0.13 eV off on average, or 12% of the gap (28% at worst), where guessing mid-gap is 26% off. Any that it didn't find in the gap (2) count as at its edge. That missed our pass mark, since it lacked over a fifth of the levels. It gave no value for 1 more. The tests of the method as it's run here weren't blind: the calculation, and our rules for which values count, were refined after results on those cases had been seen, though nothing was fitted to them."}, "values": {"host_band_gap_eV": 5.29, "stable_charges": [3, 1, -3], "further_charges_may_be_stable": true, "transition_levels": [{"charges": "+3/+1", "above_valence_band_eV": 4.01, "below_conduction_band_eV": 1.28}, {"charges": "+1/-3", "above_valence_band_eV": 4.75, "below_conduction_band_eV": 0.54}]}}, "DD-RSH-CAM": {"method": {"name": "DD-RSH-CAM supercell at one k-point, with the atoms relaxed from where r²SCAN left them after a search in PBEsol, and corrected for its size, with r²SCAN's changes of energy in a larger supercell of 144 atoms", "program": "Our DFT code, after the semilocal runs in VASP 6.6.1, with our own scripts for the search, the relaxations and the size correction", "known_error": "As it's run here, against 9 measured levels of interstitials (all in Si or Ge), this method was 0.23 eV off on average, or 20% of the gap (54% at worst), and mostly too high, where guessing mid-gap is 26% off. Any that it didn't find in the gap (2) count as at its edge. That missed our pass mark, since it lacked over a fifth of the levels. It gave no value for 1 more. The tests of the method as it's run here weren't blind: the calculation, and our rules for which values count, were refined after results on those cases had been seen, though nothing was fitted to them."}, "values": {"host_band_gap_eV": 6.33, "stable_charges": [3, 1, -3], "further_charges_may_be_stable": true, "transition_levels": [{"charges": "+3/+1", "above_valence_band_eV": 4.75, "below_conduction_band_eV": 1.58}, {"charges": "+1/-3", "above_valence_band_eV": 5.48, "below_conduction_band_eV": 0.85}]}}}, "formation_energy_from_the_elements_in_mid_gap": {"about": "The guest comes from its element at 0 K, and any atom that it replaces returns to its own, so no compound limits their chemical potentials. The Fermi level is in the middle of HSE06's gap, and each method has its own lowest charge there. The elements have r²SCAN's structures and magnetic orders in each method, but for weak moments and moves worth under 0.05 eV, and any change that r²SCAN found in a larger supercell is added in each. Unless it's noted otherwise, the r²SCAN and rev-vdW-DF2 values are VASP's, shifted by our DFT code's difference from it on single points in r²SCAN. The HSE06 value comes from the same code and supercells as its levels, with no dispersion forces. The rev-vdW-DF2 value comes from single points in VASP on r²SCAN's structures and spins, at each charge within 0.5 eV of the lowest in r²SCAN. HSE06's and rev-vdW-DF2's formation energies haven't been checked against measurements.", "r²SCAN": {"program": "VASP, shifted towards our DFT code", "charge": 3, "energy_eV": -0.64}, "HSE06": {"program": "our DFT code", "charge": 3, "energy_eV": -0.96, "by_charge_with_fermi_level_at_valence_band_top_eV": {"+3": -8.89, "+1": -0.87, "−3": 18.14}}, "rev-vdW-DF2": {"program": "VASP, shifted towards our DFT code", "charge": 3, "energy_eV": -0.28}, "agreement": {"on_the_sign": "they agree", "spread_eV": 0.68, "spread_as_percent_of_the_mean_size": 109}}, "explaining_quantities": {"about": "These are for the first supercell, and the charges that came out stable, except those whose energy is only an estimate. Each functional relaxes from the last one's structure, and stops once it's predicted to gain under 8 meV more (16 in r²SCAN, after its first step), so distances may be a few hundredths of an Å off its own minimum, or still the last one's. One k-point can split bonds that should be equal, by as much as 6% for a soft centre in a narrow gap, and so a splitting of that size doesn't show a real distortion. A guest's move off its site may be false too. Orbitals are Kohn–Sham ones at the supercell's one k-point, which misses the band edges, and count from that functional's own valence-band top with no correction for the cell's charge, so they aren't transition levels. The nearest atoms needn't all be bonded.", "host_band_edges_on_r²SCAN's_structure_with_the_mean_potentials_aligned": {"r²SCAN": {"valence_band_top_eV": 0.0, "conduction_band_bottom_eV": 4.15}, "HSE06": {"valence_band_top_eV": -0.7, "conduction_band_bottom_eV": 4.51}}, "host_static_permittivity_in_r²SCAN_principal_values": [16.5, 21.0, 22.8], "r²SCAN": {"moments_and_shares": "within VASP's atomic spheres", "by_charge": {"+3": {"no_atom_moved_in_this_functional": true, "nearest_atoms_Å": {"O": [1.44, 1.48, 1.49, 1.52]}, "largest_move_of_a_host_atom_Å": 0.36, "the_cell's_moment_μB": 0, "highest_filled_orbital": {"eV": -0.13, "percent_on_the_guest": 0}, "lowest_empty_orbital": {"eV": 4.27, "percent_on_the_guest": 0}}, "+1": {"no_atom_moved_in_this_functional": true, "nearest_atoms_Å": {"O": [1.41, 1.42, 2.52], "Zr": [2.5]}, "largest_move_of_a_host_atom_Å": 0.48, "the_cell's_moment_μB": 0, "highest_filled_orbital": {"eV": 1.77, "percent_on_the_guest": 31}, "lowest_empty_orbital": {"eV": 4.26, "percent_on_the_guest": 2}}, "-1": {"nearest_atoms_Å": {"O": [1.39, 2.31], "Zr": [2.34, 2.35]}, "largest_move_of_a_host_atom_Å": 0.43, "the_cell's_moment_μB": 0, "highest_filled_orbital": {"eV": 2.72, "percent_on_the_guest": 26}, "lowest_empty_orbital": {"eV": 4.34, "percent_on_the_guest": 0}}, "-3": {"nearest_atoms_Å": {"O": [1.53], "Zr": [2.34, 2.37, 2.44]}, "largest_move_of_a_host_atom_Å": 0.67, "the_cell's_moment_μB": 0, "highest_filled_orbital": {"eV": 2.88, "percent_on_the_guest": 24}, "lowest_empty_orbital": {"eV": 4.33, "percent_on_the_guest": 0}}}}, "HSE06": {"moments_and_shares": "Hirshfeld's and Voronoi's, in our DFT code", "by_charge": {"+3": {"nearest_atoms_Å": {"O": [1.43, 1.47, 1.49, 1.5]}, "largest_move_of_a_host_atom_Å": 0.36, "the_cell's_moment_μB": 0, "highest_filled_orbital": {"eV": -0.14, "percent_on_the_guest": 0}, "lowest_empty_orbital": {"eV": 5.43, "percent_on_the_guest": 0}}, "+1": {"nearest_atoms_Å": {"O": [1.41, 1.41, 2.53], "Zr": [2.48]}, "largest_move_of_a_host_atom_Å": 0.48, "the_cell's_moment_μB": 0, "highest_filled_orbital": {"eV": 2.04, "percent_on_the_guest": 40}, "lowest_empty_orbital": {"eV": 5.4, "percent_on_the_guest": 4}}, "-3": {"nearest_atoms_Å": {"O": [1.54], "Zr": [2.34, 2.37, 2.42]}, "largest_move_of_a_host_atom_Å": 0.65, "the_cell's_moment_μB": 0, "highest_filled_orbital": {"eV": 3.25, "percent_on_the_guest": 35}, "lowest_empty_orbital": {"eV": 5.44, "percent_on_the_guest": 1}}}}, "DD-RSH-CAM": {"moments_and_shares": "Hirshfeld's and Voronoi's, in our DFT code", "by_charge": {"+3": {"nearest_atoms_Å": {"O": [1.42, 1.46, 1.47, 1.49]}, "largest_move_of_a_host_atom_Å": 0.37, "the_cell's_moment_μB": 0, "highest_filled_orbital": {"eV": -0.13, "percent_on_the_guest": 0}, "lowest_empty_orbital": {"eV": 6.47, "percent_on_the_guest": 0}}, "+1": {"nearest_atoms_Å": {"O": [1.39, 1.4, 2.54], "Zr": [2.48]}, "largest_move_of_a_host_atom_Å": 0.45, "the_cell's_moment_μB": 0, "highest_filled_orbital": {"eV": 2.48, "percent_on_the_guest": 42}, "lowest_empty_orbital": {"eV": 6.44, "percent_on_the_guest": 3}}, "-3": {"nearest_atoms_Å": {"O": [1.53], "Zr": [2.33, 2.35, 2.4]}, "largest_move_of_a_host_atom_Å": 0.64, "the_cell's_moment_μB": 0, "highest_filled_orbital": {"eV": 3.61, "percent_on_the_guest": 36}, "lowest_empty_orbital": {"eV": 6.47, "percent_on_the_guest": 1}}}}}, "structure": {"host": {"relaxed_in": "r²SCAN", "relaxed_by": "our DFT code", "cell": {"a": 5.153, "b": 5.225, "c": 5.33, "beta": 99.41}, "sites": [["Zr", "4e", 0.2239, 0.0421, 0.2903], ["O", "4e", 0.0504, 0.7427, 0.5221], ["O", "4e", 0.4311, 0.167, 0.6554]], "starting_structure": "a measured one from the Crystallography Open Database"}, "defect_in_r²SCAN": {"supercell_vectors_Å": [[6.014, -5.225, -5.27], [6.014, 5.225, -5.27], [3.43, 0.0, 10.51]], "the_16_nearest_atoms_from_the_guest_by_charge_Å": {"+3": [["O", 0.61, 0.75, 1.07], ["O", -1.37, 0.39, -0.4], ["O", 0.08, -1.47, 0.27], ["O", 0.93, 0.07, -1.2], ["Zr", 2.18, -0.8, 0.54], ["Zr", -0.69, -1.26, -1.94], ["Zr", -1.1, 2.09, 0.99], ["O", -2.11, 0.38, 2.13], ["O", -2.1, -2.27, -0.76], ["Zr", -3.26, -0.72, 0.52], ["O", -1.26, 0.32, -3.16], ["O", 0.14, 3.5, 0.24], ["Zr", 2.32, 1.54, -2.14], ["O", 3.47, 0.44, -0.55], ["O", 0.6, 2.59, -2.43], ["Zr", -1.02, -3.33, 0.93]], "+1": [["O", -0.51, -0.89, 0.97], ["O", -0.73, 1.22, 0.01], ["Zr", 1.19, -0.29, -2.18], ["O", 1.99, 1.27, -0.88], ["O", 1.41, 1.25, 1.75], ["Zr", -2.44, 0.11, 0.87], ["Zr", 0.84, -2.51, 0.25], ["O", 0.12, -2.05, -1.72], ["O", -0.53, 0.8, -2.57], ["Zr", 0.89, 2.79, 0.36], ["O", 2.51, -1.41, -0.66], ["O", 1.83, -1.41, 1.96], ["Zr", 0.35, -0.26, 3.04], ["O", -1.42, 0.79, 2.63], ["Zr", 3.01, 0.12, 0.75], ["O", -2.83, -1.36, -0.61]], "-1": [["O", -0.49, -0.71, 1.09], ["O", 0.15, -1.6, -1.66], ["Zr", 0.95, -2.13, 0.27], ["Zr", -2.14, 0.6, 0.75], ["Zr", 1.17, 0.15, -2.11], ["O", -1.12, 2.43, 0.22], ["O", 1.97, 1.69, -0.86], ["O", 1.39, 1.65, 1.75], ["O", 2.63, -1.01, -0.68], ["O", -0.49, 1.31, -2.57], ["O", 1.94, -1.0, 2.01], ["O", -2.79, -0.94, -0.62], ["Zr", 0.41, 0.13, 3.06], ["Zr", 2.98, 0.53, 0.74], ["O", -1.33, 1.16, 2.67], ["O", -0.91, -3.14, 0.07]], "-3": [["O", -0.79, -1.07, 0.76], ["Zr", -2.29, 0.37, 0.32], ["Zr", 0.65, -2.28, -0.15], ["Zr", 0.19, -0.02, 2.44], ["O", 1.72, 1.45, -1.28], ["O", 1.38, 1.71, 1.51], ["Zr", 0.88, -0.1, -2.52], ["Zr", 0.33, 2.65, -0.09], ["Zr", 2.66, 0.32, 0.38], ["O", 1.81, -1.26, 1.62], ["O", -0.09, -1.86, -2.14], ["O", -1.65, 2.3, -0.2], ["O", 2.33, -1.23, -1.11], ["O", -1.58, 0.98, 2.25], ["O", -0.83, 0.99, -2.92], ["O", -2.95, -1.16, -1.06]]}}}, "notes": {"on all the methods": ["Charges from +3 to −3 were calculated, in a supercell of 72 atoms whose images lie 9.6 Å apart. There, at one mean-value k-point, away from Γ, VASP relaxed 126 defect structures with PBEsol, and then, with r²SCAN, the best at each charge that the defect held. A relaxation stops, often at its first step in the second functional, once it is predicted to gain under 4 meV more in the first or 8 meV in the second (16 after its first step), and that gain is counted. One that runs out of steps may have up to 50 meV left. The size correction (after Kumagai and Oba) uses a static permittivity of 17 to 23 by axis. Of the structures in PBEsol, 64 began from random places, at charges of +3, +1, 0, −1, −2 and −3, and 16 of these came to no usable end. Where PBEsol left other forms near the best there, the lowest few were relaxed in r²SCAN too. Last, nine in PBEsol began from the best structure of a nearby charge, which led to a lower state at a charge of −1. That stage, with its finds carried to nearby charges, lowered the first supercell's own state by 0.25 eV at 0 and 0.05 eV at −1. Since the first supercell's size can decide between close structures, three more of them, at charges of +3 and −3, were relaxed in r²SCAN in a larger one too. No clearly lower state came of that.", "Only its likeliest places and some random ones were calculated, so a lower one may have been missed.", "A guest that takes a host atom's site, and leaves that atom between the others, can count as this defect too, but the search often misses such forms. The values aren't compared with those of the two as separate defects, which may cost less.", "Only the nearest neighbours are listed, so longer bonds may be left out.", "Every value leaves out spin–orbit coupling, which in r²SCAN hardly changes the host's gap.", "The host was relaxed with its symmetry kept. On a coarser k-mesh that both codes took, VASP's gap with the supercell's PAW files differs from our DFT code's in HSE06 by +0.003 eV (+0.1%), and in DD-RSH-CAM by +0.014 eV (+0.2%).", "DD-RSH-CAM's share of exact exchange comes from the electronic permittivity in r²SCAN, and wasn't made self-consistent. Fitted to the screening in the random-phase approximation on r²SCAN's bands, its inverse range is 1.47 Å⁻¹.", "The search can still miss a lower structure. In 91 settled defects of a random sample, twelve further random starting structures at each charge that they held lowered the least energy at some Fermi level by over 0.1 eV in 11, in r²SCAN's first supercell. The median of those falls was 0.4 eV (17% of the gap), and the largest 1.9 eV. Counting unstable charges too, 27 of 424 states fell by over 0.1 eV. This record's values include no such further random structures.", "At a charge of 0 and −1, the search's last stage replaced its earlier state, for a gain of under 0.5 eV. That earlier state could still be the lower in a larger supercell or a hybrid.", "To scale any error here, 0.1 eV is 1.9% of this crystal's gap in HSE06. The tests and other runs of ours that the methods' notes cite mostly used earlier builds of the programs."], "on r²SCAN": ["Aligned by the mean electrostatic potential, HSE06's valence-band top lies 0.70 eV below r²SCAN's, and its conduction-band bottom 0.36 eV above r²SCAN's, whose gap is 4.15 eV with the supercell's settings. Unless it is said below, a deep level stays put while those edges move, so its depth changes by that edge's shift.", "With r²SCAN, VASP also relaxed the states that are stable or nearly so in a larger supercell, of 144 atoms whose images lie 12.5 Å apart, and corrected them likewise. That changed their energies by −0.02 eV at +3, +0.01 eV at +2, 0.00 eV at +1, −0.04 eV at 0, +0.03 eV at −1, +0.01 eV at −2 and −0.02 eV at −3. The results include those changes, while the structures and the relaxation that follows a capture are the first cell's. Any other charge takes the change of the nearest one that was repeated. Counting from the valence-band top, the first cell alone gave (+3/+1) at 3.80 eV; (+1/−1) at 4.63 eV; (−1/−3) at 4.69 eV.", "The level (+3/+1) takes more than one electron at once (negative U), and there the charge +2 lies 0.56 eV higher with its electron self-trapped (and its self-interaction taken out). The level (+1/−1) takes more than one electron at once, but there the charge 0 lies 0.06 eV higher, so near that a negative U isn't shown. The level (−1/−3) takes more than one electron at once (negative U), and there the charge −2 lies 0.11 eV higher.", "At a charge of +3, it has 4 O at 1.44 to 1.52 Å. At a charge of +1, it has 2 O at 1.42 Å. At a charge of −1, it has 1 O at 1.39 Å. At a charge of −3, it has 1 O at 1.53 Å.", "From its element at 0 K, whatever else that would form, it costs 0.18 eV less.", "Of that relaxation, 0.27 eV is the correction for the cell's size, mostly for the ions' polarisation beyond it. The motion and its forces are only those within the cell. By the forces that set off that motion, the phonons' mean energy is 52 meV, and so the Huang–Rhys factor is 18. That makes the band 0.52 eV wide at half its height in the cold, and 0.59 eV at 300 K. The two states' parabolas cross 3.6 eV up, which is the classical barrier to capture without light. Any error in HSE06's gap passes into these energies. That isn't among the levels above, since the state at a charge of −2 misses being stable by 0.11 eV where it comes nearest. In that state, with one unpaired electron and 52% of the atoms' spin on one B and one Zr, it has 1 O at 1.46 Å. Stiff modes rule the phonons' mean energy, so the Huang–Rhys factor is a lower bound. The hole is taken from its band's edge, though by this method it first traps itself in this crystal, by 0.38 eV, which would lower the zero-phonon line by as much. In our tests of an earlier version of this method in GaN, emission peaks were 0.15 to 0.9 eV too low, or 4 to 26% of its gap.", "With the Fermi level at the valence-band top, the formation energy is −3.90 eV at a charge of +2. By these runs that charge is never stable.", "O₂ is taken as no richer than at 1000 K and 1 bar, and all else is at 0 K. With the Fermi level less than 2.76 eV above the valence-band top its energy is below zero, so it would form until it had pushed the Fermi level back.", "HSE06 often makes so wide a gap too narrow, by a few tenths of an eV or, in the widest, by over 2 eV, so levels may lie further from one edge or both than is given, and one just inside the true gap may be missed. The edges' error also passes into the formation energies of charged states, and of those with a shallow or localised carrier.", "The chemical potentials rest on energies at 0 K in r²SCAN, by our DFT code, of the elements, the host and any competing phases, each relaxed within its symmetry and searched for lower magnetic states in small cells. Those phases were picked from lists of known and predicted crystals by earlier calculations and learned potentials' estimates, so one may have been missed. Unmeasured cells that seem to be only the host with a little of the guest weren't counted."], "on HSE06": ["Our DFT code then relaxed the perfect cell and eight of the defect's structures in HSE06, on the same lattice. The perfect cell's atoms moved by up to 0.01 Å, which gained 0.04 eV, and the defect's structures were given the same moves beforehand. The valence-band top and the gap of 5.29 eV are HSE06's by our DFT code for the crystal's own cell, whose atoms were relaxed likewise, but on a k-mesh and with its symmetry kept. That widened the gap by 0.08 eV.", "At each structure's end our DFT code searched for a lower electronic state, with the net spin free. The atoms were held in that search, so it can miss a state that is lower only once they have moved. For the states that count it found none more than 0.03 eV lower.", "With r²SCAN, VASP also relaxed the states that are stable or nearly so in a larger supercell, of 144 atoms whose images lie 12.5 Å apart, and corrected them likewise. That changed their energies by −0.02 eV at +3, +0.01 eV at +2, 0.00 eV at +1, −0.04 eV at 0, +0.03 eV at −1, +0.01 eV at −2 and −0.02 eV at −3. HSE06 wasn't run in that cell, and its energies at those charges are given the same changes. Any other charge takes the change of the nearest one that was repeated.", "As the Fermi level rises through the gap, the defect's charge goes from +3 to +1, then −3. (+3/+1) lies 4.01 eV above the valence-band top and 1.28 eV below the conduction-band bottom. It takes more than one electron at once (negative U), and there the charge +2 lies 0.75 eV higher. (+1/−3) lies 4.75 eV above the valence-band top and 0.54 eV below the conduction-band bottom. It takes more than one electron at once (negative U), and there the charge 0 lies 0.09 eV higher, −1 lies 0.08 eV higher and −2 lies 0.23 eV higher.", "Counting from the valence-band top, the study from r²SCAN's energies, in HSE06's gap of 5.21 eV on r²SCAN's structure, has (+3/+1) at 3.81 eV; (+1/−1) at 4.64 eV; (−1/−3) at 4.67 eV.", "At a charge of +3, it has 4 O at 1.43 to 1.50 Å. At a charge of +1, it has 2 O at 1.41 Å. At a charge of −3, it has 1 O at 1.54 Å.", "At a charge of −1 it can rearrange, but the best such structure that was found misses being stable by 0.08 eV where it comes nearest: it has 1 O at 1.40 Å.", "The defect's own relaxation in HSE06 gained 0.03 eV at +3, 0.04 eV at +2, 0.02 eV at +1, 0.08 eV at 0, 0.01 eV at −1, 0.02 eV at −2 and 0.02 eV at −3.", "The following capture's numbers are only for information, and aren't settled, since one of its two states isn't counted as stable. At a charge of −3 the defect can capture a hole from the valence-band top, which frees 4.52 eV. The atoms then move, by 3.7 amu^½ Å in mass-weighted distance, and give 0.96 eV to phonons, so the emission peaks at 3.56 eV. Of that relaxation, 0.25 eV is the correction for the cell's size, mostly for the ions' polarisation beyond it. The motion and its forces are only those within the cell. By the forces that set off that motion, the phonons' mean energy is 56 meV, and so the Huang–Rhys factor is 17. That makes the band 0.55 eV wide at half its height in the cold, and 0.61 eV at 300 K. The two states' parabolas cross 3.3 eV up, which is the classical barrier to capture without light. Any error in HSE06's gap passes into these energies. This capture is at the level (−2/−3), 4.52 eV above the valence-band top and 0.76 eV below the conduction-band bottom. That isn't among the levels above, since the state at a charge of −2 misses being stable by 0.23 eV where it comes nearest. In that state, with one unpaired electron and 48% of the atoms' spin on one B and one Zr, it has 1 O at 1.47 Å.", "HSE06 often makes so wide a gap too narrow, by a few tenths of an eV or, in the widest, by over 2 eV, so levels may lie further from one edge or both than is given, and one just inside the true gap may be missed."], "on DD-RSH-CAM": ["Our DFT code then relaxed the perfect cell and eight of the defect's structures in DD-RSH-CAM, on the same lattice. The perfect cell's atoms moved by up to 0.06 Å, which gained 0.17 eV, and the defect's structures were given the same moves beforehand. The valence-band top and the gap of 6.33 eV are DD-RSH-CAM's by our DFT code for the crystal's own cell, whose atoms were relaxed likewise, but on a k-mesh and with its symmetry kept. That widened the gap by 0.17 eV. DD-RSH-CAM's share of exact exchange falls from 100% at short range to 21% at long range, which is the inverse of the crystal's electronic permittivity, and is half way between at 0.3 Å. Where a band edge is made of d levels whose shell isn't full, DD-RSH-CAM's gap can be far too wide: by 1 to 3 eV in the monoxides from MnO to NiO (Liu et al., 2020, J. Phys.: Condens. Matter 32, 015502). In our tests it is 0.7 eV too wide in TiO₂, whose shell is empty, and in LiCoO₂, whose cobalt has no moment, it is 6.5 eV where HSE06 gives 4.2.", "At each structure's end our DFT code searched for a lower electronic state, with the net spin free. The atoms were held in that search, so it can miss a state that is lower only once they have moved. For the states that count it found none more than 0.03 eV lower.", "With r²SCAN, VASP also relaxed the states that are stable or nearly so in a larger supercell, of 144 atoms whose images lie 12.5 Å apart, and corrected them likewise. That changed their energies by −0.02 eV at +3, +0.01 eV at +2, 0.00 eV at +1, −0.04 eV at 0, +0.03 eV at −1, +0.01 eV at −2 and −0.02 eV at −3. DD-RSH-CAM wasn't run in that cell, and its energies at those charges are given the same changes. Any other charge takes the change of the nearest one that was repeated.", "As the Fermi level rises through the gap, the defect's charge goes from +3 to +1, then −3. (+3/+1) lies 4.75 eV above the valence-band top and 1.58 eV below the conduction-band bottom. It takes more than one electron at once (negative U), and there the charge +2 lies 0.73 eV higher. (+1/−3) lies 5.48 eV above the valence-band top and 0.85 eV below the conduction-band bottom. It takes more than one electron at once (negative U), and there the charge 0 lies 0.07 eV higher, −1 lies 0.11 eV higher and −2 lies 0.23 eV higher.", "Counting from the valence-band top, the study from r²SCAN's energies, in HSE06's gap of 5.2 eV, has (+3/+1) at 3.81 eV; (+1/−1) at 4.64 eV; (−1/−3) at 4.67 eV. That puts (+3/+1) 1.40 eV, (+1/−1) 0.57 eV and (−1/−3) 0.54 eV below HSE06's conduction-band bottom.", "At a charge of +3, it has 4 O at 1.42 to 1.49 Å. At a charge of +1, it has 2 O at 1.39 Å. At a charge of −3, it has 1 O at 1.53 Å.", "At a charge of −1 it can rearrange, but the best such structure that was found misses being stable by 0.11 eV where it comes nearest: it has 1 O at 1.38 Å.", "The defect's own relaxation in DD-RSH-CAM gained 0.09 eV at +3, 0.11 eV at +2, 0.11 eV at +1, 0.18 eV at 0, 0.11 eV at −1, 0.11 eV at −2 and 0.12 eV at −3.", "The following capture's numbers are only for information, and aren't settled, since one of its two states isn't counted as stable. At a charge of −3 the defect can capture a hole from the valence-band top, which frees 5.25 eV. The atoms then move, by 3.8 amu^½ Å in mass-weighted distance, and give 1.04 eV to phonons, so the emission peaks at 4.21 eV. Of that relaxation, 0.26 eV is the correction for the cell's size, mostly for the ions' polarisation beyond it. The motion and its forces are only those within the cell. By the forces that set off that motion, the phonons' mean energy is 55 meV, and so the Huang–Rhys factor is 19. That makes the band 0.56 eV wide at half its height in the cold, and 0.63 eV at 300 K. The two states' parabolas cross 4.3 eV up, which is the classical barrier to capture without light. Any error in DD-RSH-CAM's gap passes into these energies. This capture is at the level (−2/−3), 5.25 eV above the valence-band top and 1.08 eV below the conduction-band bottom. That isn't among the levels above, since the state at a charge of −2 misses being stable by 0.23 eV where it comes nearest. In that state, with one unpaired electron and 50% of the atoms' spin on one B and one Zr, it has 1 O at 1.44 Å."]}, "run_times": ["HSE06 single point, with a search for lower states, in our DFT code (72 atoms): 25 s on one H200.", "HSE06 relaxation, with a search for lower states, in our DFT code, 6 runs (72 to 73 atoms): 11 to 22 s each on one H200.", "HSE06 band edges of the host in our DFT code (12 atoms): 12 s on 16 vCPUs (AMD EPYC).", "HSE06 relaxation of the host's own cell in our DFT code (12 atoms): 41 s on 8 vCPUs (AMD EPYC).", "HSE06 band edges of the host in our DFT code (12 atoms): 31 s on 8 vCPUs (Intel Xeon).", "HSE06 relaxation, with a search for lower states, in our DFT code, 4 runs (73 atoms): 937 to 1,531 s each on 8 vCPUs (Intel Xeon).", "DD-RSH-CAM single point, with a search for lower states, in our DFT code (72 atoms): 23 s on one H200.", "DD-RSH-CAM relaxation, with a search for lower states, in our DFT code, 6 runs (72 to 73 atoms): 25 to 57 s each on one H200.", "DD-RSH-CAM band edges of the host in our DFT code (12 atoms): 20 s on 16 vCPUs (AMD EPYC).", "DD-RSH-CAM relaxation of the host's own cell in our DFT code (12 atoms): 230 s on 8 vCPUs (Intel Xeon).", "DD-RSH-CAM band edges of the host in our DFT code (12 atoms): 51 s on 8 vCPUs (AMD EPYC).", "DD-RSH-CAM relaxation, with a search for lower states, in our DFT code, 4 runs (73 atoms): 2,279 to 3,604 s each on 8 vCPUs (Intel Xeon).", "HSE06 single point, with a search for lower states, in our DFT code (73 atoms): 622 s on 8 vCPUs (Intel Xeon).", "DD-RSH-CAM single point, with a search for lower states, in our DFT code (73 atoms): 1,897 s on 8 vCPUs (Intel Xeon).", "HSE06 single point of a reference in our DFT code (12 atoms): 20 s on 8 vCPUs (AMD EPYC).", "r²SCAN single point, with a search for lower states, in our DFT code, 5 runs (72 to 73 atoms): 43 to 226 s each on 8 vCPUs (AMD EPYC, Intel Xeon).", "r²SCAN single point of a reference in our DFT code (12 atoms): 4 s on 8 vCPUs (AMD EPYC)."]}